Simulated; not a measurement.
{"formula": "Sr2PtAg", "space_group": "P4/mmm", "property": "electric field gradients and quadrupole couplings", "method": {"name": "r²SCAN", "program": "our DFT code", "known_error": "In our tests on 74 crystals, 83 quadrupole couplings of various elements lay typically 10% from the measured ones, and within 25% four times in five, though small ones can be far off."}, "notes": ["The gradients are for atoms at rest. Vzz is the tensor's principal value of largest size. A coupling is the size of eQVzz/h, for the isotope's tabulated quadrupole moment Q (Stone, IAEA, INDC(NDS)-0833, 2021). The gradients are calculated with harder PAW data than usual, which can change the gradients at elements other than Pt by about a tenth.", "Spin–orbit coupling is left out, which can move the gradients at and beside Pt. In our tests it moved some heavy elements' by next to nothing, and Bi's in Bi₂Se₃ by over half.", "The gradient at Pt is what is left of large parts that cancel. In our repeats of gradients over 0.3 × 10²¹ V/m² that passed our other checks, our DFT code's and VASP's sizes differed by over a quarter at 3 of 36 sites of Pd and 12 of 55 of Pt."], "caution": "Some of these results are doubtful; see the notes after them.", "values": {"sites": {"Sr": {"Vzz_1e21_V_per_m2": 0.37, "asymmetry": 0.0, "isotope": "87Sr", "quadrupole_coupling_size_MHz": 2.71, "highest_NQR_line_MHz": 0.452}, "Ag": {"Vzz_1e21_V_per_m2": 1.36, "asymmetry": 0.0}}}, "structure": {"cell": {"a": 3.753, "c": 7.632}, "sites": [["Sr", "2g", 0, 0, 0.2289], ["Pt", "1c", 0.5, 0.5, 0], ["Ag", "1d", 0.5, 0.5, 0.5]], "relaxed_in": "r²SCAN", "starting_structure": "a calculated one from the Open Quantum Materials Database"}, "ground_state": {"method": "r²SCAN", "program": "our DFT code", "energy_above_hull_meV_per_atom": 71, "magnetic_order": "none"}, "notes_on_the_results": {"notes": ["At Pt, a coarser mesh of k-points changes the gradient by 21%.", "By Löwdin's projections, Pt's d orbitals hold 9.23 electrons, and dxy + dx²−y² − (dxz + dyz)/2 − dz² is 0.00, with z along the axis of Vzz. These counts move charge from anions to cations, so they compare only between sites with like neighbours, and to about 0.03 electron. A positive imbalance makes Vzz more positive, but uneven p orbitals, which aren't counted, often outweigh it.", "At Sr and Ag, a coarser mesh of k-points may change the gradient by up to a quarter, or by 0.04 × 10²¹ V/m² where it is small.", "The remaining notes are on the crystal's structure and ground state.", "The crystal lies 71 meV per atom above another structure of this formula, one from OQMD in space group P2_1/m."]}, "run_times": {"this_property": ["Our DFT code, r²SCAN single point with electric field gradients (4 atoms, 9,000 k-points, 800 eV cutoff): 25 s on 16 vCPUs (Intel Xeon).", "Our DFT code, r²SCAN single point with electric field gradients (4 atoms, 3,584 k-points, 800 eV cutoff): 67 s on 4 vCPUs (Intel Xeon).", "Our DFT code, r²SCAN single point (4 atoms, 1,960 k-points): 33 s on 4 vCPUs (Intel Xeon).", "Together these used 13 vCPU-minutes."]}}